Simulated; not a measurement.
{"about": "The threshold displacement energy is the least kinetic energy that one atom of a crystal has to be given for a defect to be left behind. It decides which ions and electrons damage the crystal in plasma etching, ion implantation and electron microscopy, and it depends strongly on the direction of the kick.", "case": "N, bonded to 4 B, in BN (zinc blende structure), kicked in one direction (random direction 1, along [−0.2 −1 −0.57], 29° from pointing at a bonded neighbour)", "series": ["Displacing N, bonded to 4 B, in BN (zinc blende structure), as the kick's direction (indexed in cubic axes) changes", "Displacing an atom X, bonded to 4 A, in crystals AX of the zinc blende structure, with the kick's direction fixed (random direction 1, along [−0.2 −1 −0.57], 29° from pointing at a bonded neighbour), as the crystal changes"], "method": "Born–Oppenheimer molecular dynamics in r²SCAN, in VASP (plane waves to 400 eV, the PAW files B_GW, N_GW_new, the Γ point alone, no spin, and Gaussian smearing of 0.1 eV), in a cell of 184 atoms at the lattice constants of r²SCAN. One atom of the relaxed crystal is given the kick, and our own velocity Verlet integrator moves the atoms on VASP's forces. Friction on the half of the atoms that lie farthest from the kick stands in for the rest of the crystal. A trajectory ends once every atom is back on a site of its own element, though not necessarily its first one, or once the damage has stopped changing. What is left is then relaxed, and counts as damage if an atom is still out of place and the cell lies over 0.5 eV above the perfect one. The kick is raised in strides of 20%, or more while no atom gets far, and the first stride that leaves damage is halved. Where an atom first went over 1.8 bonds and came back, at under two thirds of the threshold, the kicks 9.5% on either side are tried too.", "limits": "The nuclei are classical and start at rest, with no thermal or zero-point motion, which would blur the threshold. The electrons stay in their lowest state without spin, so excited states and doping play no part. The cell as a whole is neutral, though a vacancy and an interstitial in it can take opposite charges. Damage counts as lasting if it's still there at the end, however small the barrier to its healing, so much of it may not survive at room temperature. A stronger kick doesn't always leave more damage, and a narrow window of damage can be missed between the kicks that were tried, or below them.", "tests_of_the_method": "The cell's size, the friction and the rules for ending a trajectory were tested without DFT, on 180 thresholds in eight classical models of Si, diamond, SiC, GaN, CdTe, quartz and MgO, against longer runs in cells of about 4,000 atoms with no friction, and with the damage relaxed in both. Of the thresholds for any damage, 60% were the same and 86% within 20%, but 8% differed by over a factor of 1.5, and those for a vacancy and an interstitial did about as well. In the same models a search in steps of 9.5% found a lower window of damage in a tenth of the cases, a median 30% lower. The PAW files' errors at short range are from two free atoms' energy in r²SCAN, in VASP at 400 eV, less that with all electrons, in PySCF. Of 24 relaxed vacancy–interstitial pairs that were drawn at random (in Al2O3, AlN, GaAs, Ge, MgO, Si3N4, SiC, SiGe, SiO2), and run for 0.5 ps at about 250 K, 24 lasted. ", "lab_check": "In tetrahedral semiconductors this method passed its check against measurements. It sets r²SCAN's least threshold for a vacancy and an interstitial, over 10 to 16 directions, against one study's least threshold for each atom, as measured by irradiation with electrons: Si in Si, 10.4 against 12.9 eV (−19%, Loferski and Rappaport, Phys. Rev. 111, 432 (1958)); Ge in Ge, 9.52 against 14.5 eV (−34%, Loferski and Rappaport, Phys. Rev. 111, 432 (1958)); C in diamond, 31.1 against 35 eV (−11%, Phys. Rev. B 14, 3690 (1976)); C in SiC (3C), 18 against 21 eV (−14%, Limoge, C. R. Physique 9, 370 (2008)); As in GaAs, 10.4 against 10 eV (+4%, Barry et al., IEEE Trans. Nucl. Sci. 37, 1726 (1990)); P in InP, 10.4 against 8 eV (+30%, Massarani and Bourgoin, Phys. Rev. B 34, 2470 (1986)); Ga in GaN, 23.7 against 19 eV (+25%, IEEE Trans. Nucl. Sci. (2002)). The median error is 19%, against a pass mark of 25%. Of the 13 pairs whose measured values differ by a factor of 1.5 or more, 11 are in the right order, against a mark of 80%, and the error in their log ratios is 32% of those ratios' size, against a mark of 50%. Our rule for an empty site was changed after InP's first results had been seen. That is 7 of the 14 atoms that were planned, and the rest were left out for their cost and their little use in chips. Indium in InP wasn't among them, as its two measurements disagree (3 to 4 eV, and 6.7), but our 10.4 eV is at least 55% over both, and with 6.7 the pairs' order would just miss its mark. Our damage may be among any element and has to last only a picosecond or less, whereas a measurement is put down to one element, and sees only defects that last far longer.", "crystal_in_r²SCAN": {"name": "BN (zinc blende structure)", "axes_in_which_directions_are_indexed_Å": {"a": [3.609, 0.0, 0.0], "b": [0.0, 3.609, 0.0], "c": [0.0, 0.0, 3.609]}, "volume_per_atom_Å³": 5.88, "masses_Da": {"B": 10.81, "N": 14.01}, "shortest_distance_between_the_supercell's_images_Å": 11.1, "the_struck_atom's_bonds_Å": {"B": [1.56, 1.56, 1.56, 1.56]}, "the_struck_atom's_Bader_charge": -2.19, "mean_Bader_charges": {"B": 2.19, "N": -2.19}}, "direction": {"name": "random direction 1, along [−0.2 −1 −0.57], 29° from pointing at a bonded neighbour", "unit_vector": [-0.171, -0.856, -0.489], "atoms_near_its_line": [{"element": "B", "ahead_Å": 0.18, "aside_Å": 1.55}, {"element": "B", "ahead_Å": 1.37, "aside_Å": 0.76}, {"element": "N", "ahead_Å": 2.43, "aside_Å": 0.79}, {"element": "B", "ahead_Å": 2.6, "aside_Å": 1.48}, {"element": "B", "ahead_Å": 3.79, "aside_Å": 1.04}, {"element": "N", "ahead_Å": 4.28, "aside_Å": 1.11}, {"element": "B", "ahead_Å": 4.45, "aside_Å": 1.46}]}, "threshold_displacement_energy_in_r²SCAN": {"for_any_lasting_damage": {"eV": 34.2, "between_eV": [32.6, 35.7]}, "for_a_vacancy_and_an_interstitial": {"eV": 34.2, "between_eV": [32.6, 35.7]}, "about": "Each is the middle of the two kicks that it lies between. The second needs an empty site: one that is left over when as many sites as possible are each given an atom of their own, within 0.8 of their shortest bond, or 0.65 for an atom of another element that has a nearer site. The second is usually sought up to three times the first, or 153 eV. The first also counts switched bonds and swapped atoms, if they cost over 0.5 eV. Either counts damage among any of the crystal's elements, and not only the struck one."}, "kicks_tried_in_r²SCAN": [{"kick_eV": 11.9, "outcome": "no damage: the crystal healed", "farthest_move_of_the_struck_atom_Å": 0.77, "most_kinetic_energy_of_another_atom_eV": 2.5, "fs": 41, "steps": 28, "drift_in_energy_as_percent_of_the_kick": 0.2}, {"kick_eV": 17.2, "outcome": "no damage: the crystal healed", "farthest_move_of_the_struck_atom_Å": 0.98, "most_kinetic_energy_of_another_atom_eV": 3.8, "fs": 43, "steps": 33, "drift_in_energy_as_percent_of_the_kick": 0.1}, {"kick_eV": 24.8, "outcome": "no damage: the crystal healed", "farthest_move_of_the_struck_atom_Å": 1.34, "most_kinetic_energy_of_another_atom_eV": 5.5, "fs": 49, "steps": 40, "drift_in_energy_as_percent_of_the_kick": -0.3}, {"kick_eV": 29.7, "outcome": "no damage: the crystal healed", "farthest_move_of_the_struck_atom_Å": 2.36, "most_kinetic_energy_of_another_atom_eV": 6.5, "fs": 128, "steps": 72, "drift_in_energy_as_percent_of_the_kick": -0.3}, {"kick_eV": 32.6, "outcome": "no damage: the crystal healed", "farthest_move_of_the_struck_atom_Å": 2.45, "most_kinetic_energy_of_another_atom_eV": 7.1, "fs": 164, "steps": 92, "drift_in_energy_as_percent_of_the_kick": -0.4}, {"kick_eV": 35.7, "outcome": "damage (empty sites: 1 N; atoms between sites or sharing one: 2 N)", "farthest_move_of_the_struck_atom_Å": 2.51, "most_kinetic_energy_of_another_atom_eV": 7.6, "stored_energy_eV": 14.61, "fs": 183, "steps": 102, "drift_in_energy_as_percent_of_the_kick": -0.3}], "course_of_the_weakest_damaging_kick_in_r²SCAN": {"kick_eV": 35.7, "columns": ["fs", "the struck atom's distance from its site, Å", "its kinetic energy, eV", "the cell's potential energy, eV"], "rows": [[2.54, 0.54, 28.4, 7.09], [3.58, 0.74, 21.65, 12.77], [5.3, 0.99, 14.47, 15.03], [8.21, 1.34, 10.64, 17.14], [11.71, 1.7, 7.24, 22.34], [17.1, 2.11, 2.02, 25.18], [26.31, 2.4, 0.54, 29.43], [39.61, 2.49, 0.35, 25.48], [59.68, 2.03, 0.53, 23.67], [88.36, 2.14, 0.22, 22.73], [130.5, 2.17, 0.26, 22.3]], "highest_potential_energy": {"eV": 29.71, "as_percent_of_the_kick": 83, "fs": 27.9, "the_struck_atom's_distance_from_its_site_Å": 2.43}, "most_kinetic_energy_of_another_atom": {"element": "B", "eV": 7.62, "fs": 6.7}, "closest_approaches_Å": {"B–B": 1.72, "B–N": 1.03, "N–N": 1.17}, "error_of_the_PAW_files_for_two_free_atoms_that_close_as_percent_of_the_kick": {"B–N": -0.2, "N–N": 0.3}}, "what_it_leaves_in_r²SCAN": {"kick_eV": 35.7, "the_struck_atom_ends": "sharing a site of N with an atom of N, 2.2 Å from its start", "empty_sites": [{"element": "N", "from_the_struck_atom's_site_Å": 0.0}], "atoms_out_of_place": 2, "those_atoms": [{"atom": "the struck N (number 1)", "moved_Å": 2.21, "nearest_site": "N", "from_that_site_Å": 0.58, "from_the_nearest_empty_site_or_its_periodic_image_Å": 2.21, "shares_that_site_with_number": 183, "neighbours_Å": [["N", 1.32], ["B", 1.46], ["B", 1.47], ["B", 1.68]]}, {"atom": "another N (number 183)", "moved_Å": 0.76, "nearest_site": "N", "from_that_site_Å": 0.76, "from_the_nearest_empty_site_or_its_periodic_image_Å": 2.92, "shares_that_site_with_number": 1, "neighbours_Å": [["N", 1.32], ["B", 1.33], ["B", 1.35]]}], "atoms_that_took_a_like_atom's_site": 0, "stored_energy_eV": 14.61, "stored_as_percent_of_the_kick": 41}, "energies_by_method": {"about": "Single points in VASP, without spin, on the r²SCAN structures from the kick of 35.7 eV, each less the perfect cell's energy in the same method. They show how far the methods agree on the energies behind the threshold, and aren't thresholds themselves.", "potential_energy_of_its_highest_frame": {"r²SCAN": {"eV": 29.7}, "PBEsol": {"eV": 27.95, "percent_over_r²SCAN": -5.9}, "RPBE": {"eV": 28.49, "percent_over_r²SCAN": -4.1}, "HSE06": {"eV": 29.78, "percent_over_r²SCAN": 0.3}, "with_other_settings": {"r²SCAN on four k-points": {"eV": 29.63, "percent_over_r²SCAN": -0.2}}, "the_methods_agree_on_its_sign": true}, "energy_stored_in_the_relaxed_damage": {"r²SCAN": {"eV": 14.61}, "PBEsol": {"eV": 13.94, "percent_over_r²SCAN": -4.6}, "RPBE": {"eV": 14.35, "percent_over_r²SCAN": -1.8}, "HSE06": {"eV": 14.49, "percent_over_r²SCAN": -0.8}, "with_other_settings": {"r²SCAN on four k-points": {"eV": 14.61, "percent_over_r²SCAN": 0.0}}, "the_methods_agree_on_its_sign": true}, "spin": "In r²SCAN, a start from parallel moments on the atoms around the damage finds no lower state with spin."}, "projectiles_from_r²SCAN's_threshold_for_any_damage": {"about": "The least energy with which each could hand a free atom of this element 34.2 eV, in one head-on collision. These aren't a real ion's thresholds: it loses energy on its way in and pushes on several atoms at once, but in a compound can hand on more by way of another element's atom.", "ions_eV": {"H": 137.0, "He": 49.5, "B": 34.8, "F": 35.0, "Ar": 44.5, "As": 64.4, "Xe": 98.2}, "electron_keV": 185.0}, "repeats": [{"method": "PBEsol in place of r²SCAN, at its own lattice constants", "about": "Its search began at the main one's two deciding kicks, and has the same steps of 9.5%, so a smaller change may not show. Even two runs of one kick with the same settings can end differently, as tiny differences grow, so a change needn't come from what was altered.", "threshold_for_any_lasting_damage_eV": 31.1, "percent_over_the_main_one": -9, "kicks_that_left_no_damage_eV": [27.1, 29.7], "kicks_that_left_damage_eV": [32.6, 35.7]}], "structures": {"about": "Lengths are in Å, positions are Cartesian, and atoms are counted from 0.", "primitive_cell": {"symbols": ["B", "N"], "cell": [[0.0, 1.8044, 1.8044], [1.8044, 0.0, 1.8044], [1.8044, 1.8044, 0.0]], "positions": [[0.0, 0.0, 0.0], [0.9022, 0.9022, 0.9022]]}, "struck_atom_of_the_primitive_cell": 1, "supercell_in_primitive_vectors": [[5, -2, -3], [3, 3, -2], [4, -2, 2]], "struck_atom_of_the_supercell": {"number": 1, "starts_at": [0.902, 0.902, 0.902]}, "supercell_after_the_kick_of_35.7_eV": {"symbols": ["B", "N", "B", "N", "B", "N", "B", "N", "B", "N", "B", "N", "B", "N", "B", "N", "B", "N", "B", "N", "B", "N", "B", "N", "B", "N", "B", "N", "B", "N", "B", "N", "B", "N", "B", "N", "B", "N", "B", "N", "B", "N", "B", "N", "B", "N", "B", "N", "B", "N", "B", "N", "B", "N", "B", "N", "B", "N", "B", "N", "B", "N", "B", "N", "B", "N", "B", "N", "B", "N", "B", "N", "B", "N", "B", "N", "B", "N", "B", "N", "B", "N", "B", "N", "B", "N", "B", "N", "B", "N", "B", "N", "B", "N", "B", "N", "B", "N", "B", "N", "B", "N", "B", "N", "B", "N", "B", "N", "B", "N", "B", "N", "B", "N", "B", "N", "B", "N", "B", "N", "B", "N", "B", "N", "B", "N", "B", "N", "B", "N", "B", "N", "B", "N", "B", "N", "B", "N", "B", "N", "B", "N", "B", "N", "B", "N", "B", "N", "B", "N", "B", "N", "B", "N", "B", "N", "B", "N", "B", "N", "B", "N", "B", "N", "B", "N", "B", "N", "B", "N", "B", "N", "B", "N", "B", "N", "B", "N", "B", "N", "B", "N", "B", "N"], "cell": [[-9.0221, 3.6089, 5.4133], [1.8044, 1.8044, 10.8266], [0.0, 10.8266, 3.6089]], "positions": [[-0.23, -0.18, -0.21], [1.33, -0.64, -0.62], [0.04, 1.83, 1.82], [0.92, 2.71, 2.71], [-0.01, 5.41, 1.8], [0.9, 6.32, 2.7], [-1.8, 1.81, 3.6], [-0.9, 2.71, 4.5], [0.0, 3.62, 3.61], [0.9, 4.51, 4.51], [-0.01, 1.8, 5.4], [0.9, 2.7, 6.32], [-3.6, 3.61, 3.61], [-2.7, 4.51, 4.51], [-1.81, 5.41, 3.6], [-0.9, 6.32, 4.51], [-0.02, 7.22, 3.58], [0.91, 8.16, 4.49], [-1.8, 3.61, 5.41], [-0.9, 4.51, 6.31], [0.0, 5.42, 5.41], [0.9, 6.32, 6.31], [0.0, 3.61, 7.21], [0.91, 4.5, 8.12], [-5.35, 3.64, 5.45], [-4.47, 4.54, 6.34], [-3.59, 5.43, 5.42], [-2.69, 6.33, 6.32], [-1.8, 7.22, 5.41], [-0.89, 8.13, 6.3], [0.01, 9.04, 5.39], [0.92, 9.96, 6.29], [-3.59, 3.62, 7.23], [-2.7, 4.52, 8.13], [-1.8, 5.42, 7.22], [-0.9, 6.32, 8.11], [0.0, 7.22, 7.21], [0.9, 8.12, 8.1], [-1.81, 3.61, 9.02], [-0.91, 4.52, 9.93], [0.0, 5.41, 9.02], [0.91, 6.3, 9.91], [-0.01, 3.61, 10.83], [0.93, 4.5, 11.73], [-7.15, 5.47, 5.45], [-6.3, 6.34, 6.34], [-5.39, 7.24, 5.42], [-4.51, 8.13, 6.32], [-3.61, 9.03, 5.41], [-2.71, 9.93, 6.31], [-1.81, 10.83, 5.41], [-0.87, 11.73, 6.29], [-7.14, 3.63, 7.28], [-6.29, 4.53, 8.14], [-5.39, 5.43, 7.24], [-4.5, 6.33, 8.13], [-3.6, 7.23, 7.22], [-2.71, 8.12, 8.12], [-1.8, 9.02, 7.21], [-0.91, 9.92, 8.1], [0.01, 10.83, 7.21], [0.9, 11.73, 8.12], [-5.39, 3.61, 9.05], [-4.51, 4.51, 9.94], [-3.6, 5.42, 9.03], [-2.71, 6.31, 9.93], [-1.81, 7.21, 9.02], [-0.91, 8.11, 9.91], [-0.01, 9.01, 9.0], [0.88, 9.9, 9.89], [-3.61, 3.61, 10.84], [-2.71, 4.51, 11.73], [-1.81, 5.41, 10.83], [-0.9, 6.3, 11.72], [-0.01, 7.2, 10.81], [0.88, 8.09, 11.7], [-1.81, 3.61, 12.63], [-0.9, 4.51, 13.53], [0.01, 5.41, 12.63], [0.9, 6.31, 13.53], [-7.21, 7.23, 7.23], [-6.31, 8.13, 8.13], [-5.42, 9.03, 7.22], [-4.51, 9.93, 8.12], [-3.62, 10.83, 7.21], [-2.71, 11.73, 8.1], [-7.21, 5.42, 9.04], [-6.31, 6.32, 9.94], [-5.41, 7.22, 9.03], [-4.52, 8.12, 9.93], [-3.61, 9.02, 9.02], [-2.72, 9.92, 9.91], [-1.83, 10.82, 8.99], [-0.95, 11.72, 9.87], [-5.42, 5.41, 10.84], [-4.52, 6.31, 11.74], [-3.62, 7.21, 10.83], [-2.72, 8.1, 11.72], [-1.83, 9.0, 10.81], [-0.95, 9.89, 11.7], [-0.09, 10.8, 10.74], [0.75, 11.68, 11.59], [-3.61, 5.41, 12.64], [-2.71, 6.31, 13.54], [-1.82, 7.19, 12.63], [-0.94, 8.08, 13.52], [-0.07, 8.95, 12.61], [0.78, 9.79, 13.49], [-7.24, 10.84, 7.22], [-6.3, 11.74, 8.13], [-5.41, 12.64, 7.23], [-4.5, 13.54, 8.13], [-7.22, 9.03, 9.02], [-6.32, 9.93, 9.93], [-5.41, 10.83, 9.02], [-4.5, 11.73, 9.93], [-3.61, 12.64, 9.02], [-2.71, 13.54, 9.92], [-7.22, 7.22, 10.83], [-6.32, 8.11, 11.74], [-5.42, 9.02, 10.83], [-4.51, 9.92, 11.73], [-3.61, 10.82, 10.82], [-2.71, 11.72, 11.72], [-1.82, 12.63, 10.81], [-0.93, 13.53, 11.71], [-7.25, 5.38, 12.64], [-6.31, 6.3, 13.58], [-5.42, 7.21, 12.65], [-4.51, 8.12, 13.54], [-3.61, 9.02, 12.63], [-2.71, 9.92, 13.53], [-1.82, 10.81, 12.61], [-0.92, 11.71, 13.52], [-0.05, 12.61, 12.58], [0.85, 13.57, 13.52], [-5.27, 5.51, 14.5], [-4.41, 6.41, 15.38], [-3.56, 7.26, 14.45], [-2.68, 8.15, 15.35], [-1.81, 9.02, 14.43], [-0.91, 9.92, 15.34], [-0.04, 10.78, 14.41], [0.86, 11.72, 15.35], [-7.08, 12.68, 9.13], [-6.21, 13.57, 10.02], [-7.22, 10.84, 10.82], [-6.3, 11.73, 11.73], [-5.36, 12.64, 10.87], [-4.48, 13.54, 11.76], [-7.22, 9.01, 12.63], [-6.31, 9.91, 13.54], [-5.41, 10.82, 12.63], [-4.51, 11.73, 13.54], [-3.59, 12.63, 12.65], [-2.7, 13.53, 13.54], [-7.22, 7.2, 14.45], [-6.31, 8.1, 15.37], [-5.4, 9.01, 14.44], [-4.51, 9.92, 15.34], [-3.61, 10.83, 14.44], [-2.71, 11.73, 15.34], [-1.8, 12.63, 14.44], [-0.9, 13.53, 15.34], [-7.21, 12.63, 12.62], [-6.31, 13.53, 13.53], [-7.22, 10.81, 14.42], [-6.32, 11.71, 15.32], [-5.41, 12.63, 14.44], [-4.52, 13.54, 15.35], [-7.21, 9.02, 16.24], [-6.31, 9.92, 17.14], [-5.42, 10.83, 16.24], [-4.52, 11.74, 17.15], [-3.61, 12.64, 16.24], [-2.71, 13.54, 17.14], [-7.23, 14.43, 14.43], [-6.33, 15.33, 15.34], [-7.23, 12.59, 16.2], [-6.35, 13.49, 17.1], [-5.44, 14.44, 16.26], [-4.5, 15.35, 17.16], [-7.44, 14.24, 17.86], [-7.01, 15.19, 18.69]]}}, "run_times": ["r²SCAN relaxation of the crystal's own cell in VASP (2 atoms): 31 s on 16 vCPUs (AMD EPYC).", "r²SCAN relaxation in VASP (184 atoms): 177 s on 32 vCPUs (Intel Xeon).", "a leg of a r²SCAN trajectory in VASP, 6 runs (184 atoms): 865 to 3,350 s each on 32 vCPUs (AMD EPYC, Intel Xeon).", "r²SCAN relaxation after a trajectory, in VASP (184 atoms): 443 s on 32 vCPUs (Intel Xeon).", "single points in VASP (r²SCAN, PBEsol, RPBE), 3 runs (184 atoms): 93 to 114 s each on 32 vCPUs (AMD EPYC, Intel Xeon).", "single point in VASP (r²SCAN), 4 runs (184 atoms): 134 to 240 s each on 32 vCPUs (AMD EPYC, Intel Xeon).", "single points in VASP (r²SCAN, HSE06), 3 runs (184 atoms): 412 to 558 s each on 32 vCPUs (AMD EPYC, Intel Xeon).", "r²SCAN single point in VASP, with Bader's charges by critic2 (184 atoms): 85 s on 32 vCPUs (AMD EPYC).", "PBEsol relaxation of the crystal's own cell in VASP (2 atoms): 15 s on 16 vCPUs (Intel Xeon).", "PBEsol relaxation in VASP (184 atoms): 110 s on 32 vCPUs (AMD EPYC).", "a leg of a PBEsol trajectory in VASP, 4 runs (184 atoms): 835 to 1,168 s each on 32 vCPUs (AMD EPYC, Intel Xeon).", "PBEsol relaxation after a trajectory, in VASP, 2 runs (184 atoms): 132 to 142 s each on 32 vCPUs (AMD EPYC, Intel Xeon)."]}